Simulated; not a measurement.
{"formula": "TlFeMo2O8", "space_group": "P-3m1", "property": "relaxed structure and formation energy", "method": {"name": "r²SCAN+U (U = 2.5 eV on Fe and 2.7 eV on Mo)", "program": "our DFT code", "known_error": "On oxides and halides with a U in our tests, it missed measured formation enthalpies by 0.03 eV per atom and volumes by 1% on average. Its competing phases and elements may have used any of our builds. Put on one zero, their energies agreed within 0.13 meV per atom in nine of ten, but about one magnetic run in fifty ended in another state."}, "notes": ["The values with spin–orbit coupling rest on a further run, with no atom moved and the spins started along c. All the others leave it out. In our tests on six compounds, our DFT code and VASP differed by 0.01 eV per atom on average in the coupling's effect on the formation energy.", "The hull is built from a list of measured and predicted phases of these elements, in the same method. Most of those were relaxed by a learned potential and then loosely by DFT, which in a few left the potential's cell as it was.", "The energies of the metals with a U, and of O₂, F₂ and Cl₂, each have a shift that is fitted to measured formation enthalpies.", "A label such as O1 counts that element's sites, in the structure's order.", "The formation energy is relative to hcp Tl, Fe's fitted energy, Mo's fitted energy and O₂'s fitted energy.", "Its gap is called direct or indirect in the zone of the magnetic cell, which is twice as large as the crystal's primitive cell and folds its bands.", "In our tests on oxides, the gap in r²SCAN with a U missed measured ones by 0.5 eV on average, and was about as often too wide as too narrow.", "r²SCAN+U can choose the wrong magnetic order, or give one to a crystal that really has none."], "caution": "Some of these results are doubtful; see the notes after them.", "structure": {"cell": {"a": 5.708, "c": 7.345}, "sites": [["Tl", "1a", 0, 0, 0], ["Fe", "1b", 0, 0, 0.5], ["Mo", "2d", "1/3", "2/3", 0.2627], ["O", "2d", "1/3", "2/3", 0.0281], ["O", "6i", 0.1623, 0.8377, 0.3387]], "relaxed_in": "r²SCAN+U (U = 2.5 eV on Fe and 2.7 eV on Mo)", "before_relaxation": {"source": "a calculated one from the Open Quantum Materials Database", "space_group": "P-3m1", "cell": {"a": 5.693, "c": 7.158}, "sites": [["Tl", "1a", 0, 0, 0], ["Fe", "1b", 0, 0, 0.5], ["Mo", "2d", "1/3", "2/3", 0.2555], ["O", "2d", "1/3", "2/3", 0.0114], ["O", "6i", 0.1608, 0.8392, 0.3346]]}}, "values": {"formation_energy_eV_per_atom": -1.794, "energy_above_hull_meV_per_atom": 8, "band_gap_eV": 2.83, "gap_is_direct": false, "least_direct_gap_eV": 2.87, "density_g_per_cm3": 4.65, "volume_Å3_per_atom": 17.27, "magnetic_order": "antiferromagnetic", "kind_of_order_is_decided_in_this_method": false, "net_moment_μB_per_formula_unit": 0.0, "formation_energy_with_spin_orbit_eV_per_atom": -1.776, "band_gap_with_spin_orbit_eV": 2.82, "dimensions_of_bonding": 3, "is_polar": false, "nearest_neighbours_Å": {"Mo–O": 1.72, "Fe–O": 1.99, "Tl–O": 2.96}, "neighbours": {"Tl": "12 O (6 at 2.96 and 6 at 3.30 Å)", "Fe": "6 O at 1.99 Å [FeO₆ octahedron]", "Mo": "4 O (1 at 1.72 and 3 at 1.78 Å) [MoO₄ tetrahedron]", "O1": "1 Mo at 1.72 Å and 3 Tl at 3.30 Å", "O2": "1 Mo at 1.78 Å, 1 Fe at 1.99 Å (Mo–O–Fe 162°) and 1 Tl at 2.96 Å"}, "shortest_distances_of_other_pairs_Å": {"Tl–Fe": 3.67, "Fe–Mo": 3.73, "Tl–Mo": 3.82}, "lowest_mixture_of_other_formulas": [{"formula": "Tl2Mo4O13", "space_group": "Pbca", "share_of_atoms": 0.792, "formation_energy_eV_per_atom": -1.82, "structure_is_from": "the Materials Project"}, {"formula": "Fe2O3", "space_group": "R-3c", "share_of_atoms": 0.208, "formation_energy_eV_per_atom": -1.703, "structure_is_from": "the Materials Project"}], "energy_above_that_mixture_meV_per_atom": 2}, "notes_on_the_results": {"notes": ["DFT reaches this structure both by itself and after a learned potential has taken the relaxation's first steps. No distortion of lower symmetry was looked for, except any that an order of spins or orbitals brings, so the crystal may be unstable against one.", "The lowest orders that were compared lie within 1 meV per magnetic atom of each other, so in this method the crystal would order only below about 10 K, if at all, unless other pairs of spins couple more strongly.", "Through its 12 O, Tl shares faces with 2 Fe, and edges with 6 Tl and 6 Mo. Through its 6 O, Fe shares faces with 2 Tl, and corners with 6 Mo. Through its 4 O, Mo shares edges with 3 Tl, and corners with 3 Fe.", "The crystal lies 8 meV per atom above another structure of this formula, one from the Materials Project in space group Pnma. That structure has a formation energy of −1.801 eV per atom and 15.7 Å³ per atom, and is listed with 48 atoms in its primitive cell. On its own mesh of k-points, that structure's gap is 2.9 eV in r²SCAN+U (a full calculation may find another magnetic order, and a gap that differs by about 1 eV). The Materials Project or the COD lists a sample in that space group.", "The magnetic order is undecided, since the lowest states are too close to rank with confidence.", "The gap depends on the order: in r²SCAN+U and on the same k-points, another state, with a net moment of 5.0 μB per formula unit, has a gap that is 0.23 eV narrower.", "Occupations of the d shells' natural orbitals, out of 1 for each spin, with U = 2.5 eV on Fe and 2.7 eV on Mo: Fe, majority 0.99 × 3, 0.98 × 2 and minority 0.22 × 2, 0.09 × 3; Mo, 0.40 × 3, 0.39, 0.38 in both spins."]}, "run_times": {"relaxation_and_ground_state": ["The learned potential PET-OMat, first guess at the structure, which DFT may not use (12 atoms): 12 s on 4 vCPUs (AMD EPYC).", "Our DFT code, r²SCAN+U single point, 7 runs (spin-polarised): from 10 s (12 atoms, 36 k-points, light settings) to 34 s (24 atoms, 24 k-points, light settings) on 4 vCPUs (Intel Xeon), summing to 2.2 min.", "Our DFT code, r²SCAN+U relaxation, 2 runs (12 atoms, spin-polarised): 21 s (36 k-points, 6 steps) and 32 s (48 k-points, 8 steps) on 4 vCPUs (Intel Xeon).", "Our DFT code, r²SCAN+U relaxation, 3 runs (spin-polarised, 2 steps): from 13 s (12 atoms, 288 k-points) to 44 s (24 atoms, 144 k-points) on 16 vCPUs (Intel Xeon), summing to 72 s.", "Our DFT code, r²SCAN+U single point, 2 runs (12 atoms): 9 s (36 k-points, light settings) and 29 s (4×4×4 k-mesh, spin-polarised) on 4 vCPUs (Intel Xeon).", "Our DFT code, r²SCAN+U single point with band energies, 4 runs (24 atoms, spin-polarised): from 19 s (24 k-points, bands at 11 k-points) to 38 s (144 k-points, bands at 10 k-points) on 16 vCPUs, summing to 1.9 min.", "Our DFT code, r²SCAN+U+SOC single point with band energies (24 atoms, 24 k-points, bands at 11 k-points): 53 s on 16 vCPUs (Intel Xeon).", "Together these used 80 vCPU-minutes."]}}